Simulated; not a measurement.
{"fragment": "Ti(C6H6)(NH3)", "formula": "TiC6H9N", "abbreviations": {"C6H6": "benzene, C6H6"}, "face": "TiN(100)", "about": "Part of a network of reactions for the thermal atomic layer deposition of TiN on itself. The slab was cut from the crystal at rev-vdW-DF2's lattice (a = 4.230 Å), and is 6.4 Å thick, with its lowest 50% of atoms held and N and Ti outermost. In rev-vdW-DF2 it had the lowest surface energy of 6 endings with the film's own formula, of 6 low-index faces that aren't polar, each in its smallest cell. In rev-vdW-DF2's tests of this slab with Cl, CO and an adatom, a finer k-mesh than the energies' moved an energy of adsorption by up to 0.03 eV (1.4%), a wider cell (where the site was the same) by 0.010 eV (0.5%), and more held layers by 0.12 eV (6.2%), where the percentages are of those energies' mean size. Its low work function can bring the program's warning of density in the vacuum, but 7.5 Å more vacuum moved the energies of NH₃, NH₂ and Br by under 0.001 eV (0.1% of their binding). Vibrations are taken on a rigid slab, so by the reduced mass the stretch of a bond to one of its N, other than H's, can be a quarter or more too low.", "method": "Plane-wave PAW DFT. rev-vdW-DF2 made the structures and vibrations, from starts that learned potentials proposed, and r²SCAN+rVV10, optB88-vdW and RPBE are single points on those structures. optB88-vdW is close kin to rev-vdW-DF2, so their agreement shows little, and RPBE has no dispersion, so it binds large fragments too weakly. A star marks what is adsorbed. Each fragment is alone in its cell on a clean face, where a film that grows is crowded and rough. Energies are electronic, with no zero-point energy unless they say so. The slab is Ti48N48, with its lowest 48 atoms held, in a cell of 1.07 nm² by 25 Å, with a dipole correction. Its k-mesh is 2×2 shifted for structures and 3×3 for energies, which are extrapolated from a Gaussian smearing of 0.2 eV. Each energy had a search for lower electronic states. rev-vdW-DF2's also tested for a magnet, and the other methods have spin only where it found one. Free molecules and solids were relaxed in rev-vdW-DF2 too, in cells and meshes of their own, and each method has one cutoff for them and the slab. Atoms count as bonded within 1.22 times the sum of their covalent radii plus 0.1 Å, and hollows of different stacking aren't told apart. Wavenumbers are with the slab held still, so by the reduced mass the stretch of a bond to one of its atoms is too low, by up to about half where that atom is much the lighter.", "search": "The learned potential PET-MAD relaxed 112 starts, which were made by docking it at random sites. It then tried 96 changes to the lowest. Another learned potential relaxed 144 more starts. DFT relaxed 2 of the proposed structures.", "known_errors": ["Against 9 binding energies of H, O and small molecules on Ru, Rh and Ir, derived from measurements, the mean absolute error was 0.33 eV (29% of the mean size) in rev-vdW-DF2, 0.49 (43%) in r²SCAN+rVV10, 0.33 (29%) in optB88-vdW and 0.29 (25%) in RPBE. In rev-vdW-DF2, all of them were too strong. RPBE's error is mostly that of NH₃ and two alkanes, which it binds too weakly or not at all. In rev-vdW-DF2, 7 differences between them of over 0.2 eV (0.61 on average) were 25% off, and 100% had the right sign. So rev-vdW-DF2 missed our pass mark (0.2 eV and 25%, with differences under 50% off and 85% right in sign). Trends between faces are barely tested. No measured case had a halogen, a precursor or a large ligand, or was on Mo or a compound.", "In all 26 whole reactions that were checked against tabulated enthalpies (of metal halides, carbonyls and RuO₄), all four methods put the way from the gaseous precursor to the film too far uphill, by a mean 1.6 to 1.9 eV a molecule (47% to 57% of the mean size). Their spread doesn't show this error, and how it's shared among the steps is unknown.", "A random 75 early fragments were searched again, about three times as hard and from another seed. In rev-vdW-DF2 that found a state over 0.1 eV lower (3% of a mean formation energy) in 6 of them, by at most 0.8 eV. The larger ones among them had had about 50 to 65 starts on PET-MAD, where later ones have 112."], "formation_energy_eV": {"reaction": "Ti(solid) + 6 CH4(g) + NH3(g) → Ti(C6H6)(NH3)* + 9 H2(g)", "rev-vdW-DF2": 5.18, "r²SCAN+rVV10": 5.85, "optB88-vdW": 5.03, "RPBE": 7.67, "range": "2.64 eV, 45% of their mean size (0.82 eV without RPBE)", "signs": "agree"}, "in_rev-vdW-DF2": {"bonded": "Ti to 1 N and 4 Ti; C to 1 Ti; N to 1 Ti", "bonds_to_the_slab_Å": {"Ti1–N(s)": [2.01], "Ti1–Ti(s)": [2.9, 3.02, 3.04, 3.12], "C8–Ti(s)": [2.6], "N14–Ti(s)": [2.54]}, "own_bonds_Å": {"Ti1–C2": 2.35, "Ti1–C4": 2.28, "C2–C4": 1.43, "Ti1–C6": 2.25, "C4–C6": 1.43, "Ti1–C8": 2.25, "C6–C8": 1.43, "Ti1–C10": 2.21, "C8–C10": 1.45, "Ti1–C12": 2.3, "C2–C12": 1.41, "C10–C12": 1.43, "Ti1–N14": 2.31}, "bader_charge_e": 0.26, "bader_charges_e": {"Ti1": 1.28, "C2": -0.14, "C4": -0.18, "C6": -0.17, "C8": -0.28, "C10": -0.2, "C12": -0.16, "N14": -1.16}, "work_function_eV": {"clean": 3.17, "with_it": 3.04}, "d_band_centre_of_the_bonded_atoms_when_clean_eV": 0.79, "largest_move_of_a_slab_atom_Å": 0.1, "wavenumbers_cm-1": "37 63 79 82 134 145 171 231 274 286 316 343 360 378 390 522 559 583 585 621 700 716 748 753 793 850 925 957 965 996 1061 1091 1107 1230 1278 1340 1372 1380 1404 1422 1560 1564 2974 3036 3062 3087 3097 3110 3112 3342 3424", "structure_Å": "Ti1 0.00 0.00 2.00; C2 -0.03 -0.01 4.36; H3 0.81 0.12 5.04; C4 -0.30 -1.31 3.84; H5 0.27 -2.18 4.17; C6 -1.40 -1.49 2.95; H7 -1.70 -2.48 2.62; C8 -2.16 -0.35 2.53; H9 -3.13 -0.50 2.03; C10 -1.76 0.99 2.91; H11 -2.37 1.84 2.62; C12 -0.71 1.13 3.87; H13 -0.42 2.13 4.22; N14 2.24 0.37 2.40; H15 2.44 -0.48 2.94; H16 3.09 0.55 1.82; H17 2.16 1.16 3.04; Ti(s) 1.94 0.37 -0.13; Ti(s) -2.28 -0.48 -0.07; Ti(s) 0.24 -2.20 -0.09; Ti(s) -0.63 2.09 -0.09; N(s) -0.15 -0.05 0.00"}, "run_times": ["a search for a fragment's poses with the learned potential PET-MAD (113 atoms): 904 s on 16 vCPUs (AMD EPYC).", "relaxations with a learned potential, and not DFT (113 atoms): 39 s on one shared H100.", "rev-vdW-DF2 relaxation of a slab, 3 runs (96 to 113 atoms): 72 to 2,480 s each on 16 vCPUs (Intel Xeon).", "rev-vdW-DF2 single point on a slab, with a search for lower electronic states, 3 runs (96 to 113 atoms): 53 to 481 s each on 16 vCPUs (AMD EPYC, Intel Xeon).", "r²SCAN+rVV10 single point on a slab, with a search for lower electronic states, 2 runs (96 to 113 atoms): 141 to 244 s each on 16 vCPUs (AMD EPYC, Intel Xeon).", "optB88-vdW single point on a slab, with a search for lower electronic states, 2 runs (96 to 113 atoms): 53 to 123 s each on 16 vCPUs (AMD EPYC, Intel Xeon).", "RPBE single point on a slab, with a search for lower electronic states, 2 runs (96 to 113 atoms): 55 to 125 s each on 16 vCPUs (AMD EPYC, Intel Xeon).", "rev-vdW-DF2 force constants of an adsorbate by finite differences in the DFT code, 3 runs (113 atoms): 614 to 2,032 s each on 16 vCPUs (AMD EPYC, Intel Xeon)."]}